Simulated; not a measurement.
{"property": "hyperfine couplings of a paramagnetic defect, as ESR and ENDOR would see them", "host": "rutile SnO₂", "formula": "SnO2", "defect": "Zn on a site of Sn", "symbol": "Zn_Sn", "charge": 2, "spin_S": "2", "method": "Every coupling is calculated by DFT, and not measured, in the plane-wave PAW program VASP 6.6.1 (a patched build), with the tensors as in Szász, Hornos, Marsman and Gali (Phys. Rev. B 88, 075202). Each is under its method's name: the screened hybrid HSE06; DD-PBE0, an unscreened hybrid with a share of 1/ε∞ = 0.243 of exact exchange (with ε∞ from r²SCAN in our DFT code); the meta-GGA r²SCAN; or the GGA PBEsol. With less exact exchange a trapped carrier tends to spread further. The cell has 120 sites, on r²SCAN's lattice from our DFT code, with the Γ point alone, a cutoff of 400 eV and the PAW files O, Sn_d_GW and Zn_GW. The starting structure and the spin came from an earlier search over sites, shapes and spins, in r²SCAN and HSE06 in our DFT code. HSE06 relaxed it at that spin, aiming at forces under 0.05 eV/Å. Each method was then made self-consistent at that one structure and spin, from HSE06's orbitals. The contact term includes VASP's perturbative term for the core's polarisation at O, which VASP finds with a GGA's potential in every method. It leaves out the frozen core's polarisation at Sn and Zn. No zero-field splitting is given, since this method can't give one for spins on heavier atoms or on separate anions. The calculation is scalar-relativistic, with no spin–orbit coupling, and so has no g shift and no orbital term. It has no vibrations either. Nuclear spins, moments and abundances are from EasySpin's table, after Stone (IAEA INDC(NDS)-0658 and 0650). For Zn the quadrupole moment is from Stone's later table (INDC(NDS)-0833).", "lab_check": "For nuclei other than transition-metal guests' own, the method passed its check against 73 measured couplings of 45 centres: HSE06's median error in a coupling's size was 7%, with 65 within 30%. DD-PBE0's was 7%, r²SCAN's 10% and PBEsol's 19%. HSE06's median error in 16 measured quadrupole couplings' sizes was 8%, and 58 of 71 centres had the point group of their source's model. Signs weren't checked, and many of the measured values were read from abstracts or from others' tables. Another 8 measured centres have no finished calculation.", "known_error": "In tests in HSE06 on a few centres, the largest coupling of the atom with the most spin changed by up to 7% in a cell twice as large (5 centres, in SiC, AlN, Si₃N₄ and HfO₂), by up to 3% with a higher cutoff and finer grids (9 centres), and by under 1% when relaxed further (10). In the first two of those tests, weaker couplings changed by up to 11% and 6%. All of those were at the Γ point. For five more centres in smaller cells of InGaZnO₄, In₂O₃ and ZnO, three of them at a mean-value point, the higher cutoff and finer grids changed none by over 4%. In narrower gaps the spin reaches further, and the errors are larger: for Se⁺ in Si, in PBEsol, 512 sites on a mesh changed the nearest Si's coupling by about 20%, and a weaker one by over a factor of two. Each PAW file was tested on a few small radicals or free ions, against all-electron X2C in PySCF in the same functional, with the coupling's operator by our own code. Each isotope below has VASP's error in a for the worst test with s-like spin, and for the worst with pure p or d spin, whose a comes from polarisation alone, where there was such a test. Those errors are percentages of the all-electron HSE06 value, and a positive one lies on the side away from zero. With p or d spin, much of r²SCAN's and PBEsol's difference from HSE06 in a is this error in the core's treatment, so b and the atoms' spins compare the functionals more fairly. The field gradients weren't tested in that way. Quadrupole couplings of B, Zn, Ga, Ge and In may be somewhat off. Searching 61 defects again, with three times the random moves, found a lower state at 7 of their 183 stable charges (4%).", "definitions": "Couplings are for H = S·A·I, with the state's whole spin S, and include the sign of the isotope's magnetic moment. The isotropic part a is the contact term. The axial part b is half of the dipolar principal value of largest size, so an axial tensor has a + 2b along its axis and a − b across it. At g = 2, 28.0 MHz splits a line by 1 mT. Vzz is the electric field gradient's principal value of largest size, and η is |Vxx − Vyy|/|Vzz|. In the methods other than HSE06, b and Vzz are from the principal values whose axes lie nearest to HSE06's. An atom's spin is the net spin, in electrons, of all the space that is nearer to it than to any other atom, so a vacancy's is shared among its neighbours. The parts by angular momentum are those within its PAW sphere, which misses much of a diffuse orbital and can take in some of a neighbour's. Places are in Å from the defect's middle. They and the axes are in the Cartesian frame of the primitive cell below. A small v is a vacancy.", "notes": ["The search met a lower state, at this charge or another, in which the host had rearranged further or another defect had formed. That state wasn't taken as a start.", "In PBEsol the electrons didn't converge, or VASP stopped with an error, so no values are given there."], "structure_in_HSE06": {"in_words": "One Zn lies 0.35 Å from a 6-fold site of Sn, with 6 O at 1.93 to 2.33 Å.", "atoms_as_element_x_y_z_spin": ["Zn 0.00 0.00 0.00 0.01", "O -0.71 0.70 -1.66 0.03", "O -0.71 0.70 1.66 0.03", "O 1.73 1.16 0.00 0.91", "O -1.16 -1.73 0.00 0.91", "O 1.19 -1.18 -1.62 0.94", "O 1.19 -1.18 1.62 0.94"]}, "spin_on_all_atoms_by_element": {"HSE06": {"O": 4.05, "Sn": -0.06, "Zn": 0.01}, "DD-PBE0": {"O": 4.05, "Sn": -0.06, "Zn": 0.01}, "r²SCAN": {"O": 4.04, "Sn": -0.08, "Zn": 0.04}}, "isotopes": {"⁶⁷Zn": {"I": "5/2", "γ/2π_MHz/T": 2.669, "Q_barn": 0.122, "natural_abundance_percent": 4.1, "tests_on_radicals": {"with s-like spin": {"all_electron_a_in_HSE06_MHz": 577, "VASP's_error_percent": {"HSE06": -2, "r²SCAN": -1, "PBEsol": 0}}, "VASP's_error_in_b_in_HSE06_percent": 3}}, "¹⁷O": {"I": "5/2", "γ/2π_MHz/T": -5.774, "Q_barn": -0.0256, "natural_abundance_percent": 0.038, "tests_on_radicals": {"with s-like spin": {"all_electron_a_in_HSE06_MHz": -275, "VASP's_error_percent": {"HSE06": 3, "r²SCAN": 15, "PBEsol": 6}}, "with pure p spin": {"all_electron_a_in_HSE06_MHz": -58.8, "VASP's_error_percent": {"HSE06": 5, "r²SCAN": 69, "PBEsol": 19}}, "VASP's_error_in_b_in_HSE06_percent": 2}}, "¹¹⁹Sn": {"I": "1/2", "γ/2π_MHz/T": -15.966, "natural_abundance_percent": 8.59, "tests_on_radicals": {"with s-like spin": {"all_electron_a_in_HSE06_MHz": -4108, "VASP's_error_percent": {"HSE06": -2, "r²SCAN": -3, "PBEsol": 4}}, "with pure p spin": {"all_electron_a_in_HSE06_MHz": -1134, "VASP's_error_percent": {"HSE06": -9, "r²SCAN": -22, "PBEsol": 8}}, "VASP's_error_in_b_in_HSE06_percent": 0}}}, "about_the_shells": "No symmetry was imposed on the runs. The approximate point group has those of the crystal's operations that keep the nearby atoms within 0.07 Å (0.2 Å in a flexible network, if its bonds match), and the main spins and their couplings within 15%, in HSE06 or on a mesh if one was run. Spins and tensors are averaged over it, since the supercell and its k-point often have less symmetry than the defect. Where they split like nuclei by more than that, the group found is too low. A shell is the nuclei of one element that lie about as far from the defect's middle and whose principal values match within about 5% of the largest, by symmetry or by chance. Its values are their mean, and its place, neighbours and axis are those of one of them. Only the defect's own atoms, those with the most spin and the most strongly coupled are given, and none that lies nearly as close to the defect's image in the next cell. The values are for one frozen structure, whose spin can be gathered on fewer atoms than ESR finds. A real centre that hops or tunnels between like distortions shows their average, and one on another of the host's sites may differ.", "approximate_point_group": "C2v", "shells": [{"nucleus": "⁶⁷Zn", "count": 1, "role": "the defect's own", "place_Å": "0.00 0.00 0.00", "from_the_nearest_atom_with_the_most_spin_Å": 2.33, "neighbours": "4 O at 1.93 to 2.08 Å", "spin_on_each_atom": {"HSE06": 0.006, "DD-PBE0": 0.007, "r²SCAN": 0.042}, "spin_in_its_sphere_in_HSE06": {"s": -0.009, "p": -0.011, "d": 0.025}, "isotropic_a_MHz": {"HSE06": -9.08, "DD-PBE0": -9.1, "r²SCAN": -12.5}, "axial_b_MHz": {"HSE06": 0.75, "DD-PBE0": 0.77, "r²SCAN": 1.74}, "principal_values_in_HSE06_MHz": [-9.89, -9.77, -7.58], "axis_of_b_in_HSE06": "0.71 0.71 0.00", "quadrupole_coupling_eQVzz/h_MHz": {"HSE06": -21.5, "DD-PBE0": -21.5, "r²SCAN": -18.9}, "η_in_HSE06": 0.16}, {"nucleus": "¹⁷O", "count": 2, "role": "the one with the most spin in HSE06", "place_Å": "1.19 -1.18 1.62", "neighbours": "2 Sn at 2.16 Å and 1 Zn at 2.33 Å", "spin_on_each_atom": {"HSE06": 0.936, "DD-PBE0": 0.934, "r²SCAN": 0.879}, "spin_in_its_sphere_in_HSE06": {"s": 0.013, "p": 0.736}, "isotropic_a_MHz": {"HSE06": -12.2, "DD-PBE0": -12.2, "r²SCAN": -25.2}, "core's_part_of_a_in_HSE06_MHz": 29.1, "axial_b_MHz": {"HSE06": -33.8, "DD-PBE0": -33.8, "r²SCAN": -32.3}, "principal_values_in_HSE06_MHz": [-79.8, 21.7, 21.4], "axis_of_b_in_HSE06": "0.71 0.71 0.00", "quadrupole_coupling_eQVzz/h_MHz": {"HSE06": -14.3, "DD-PBE0": -14.3, "r²SCAN": -13.1}, "η_in_HSE06": 0.35}, {"nucleus": "¹⁷O", "count": 2, "place_Å": "1.73 1.16 0.00", "from_the_nearest_atom_with_the_most_spin_Å": 2.9, "neighbours": "1 Zn at 2.08 Å and 2 Sn at 2.19 Å", "spin_on_each_atom": {"HSE06": 0.907, "DD-PBE0": 0.905, "r²SCAN": 0.704}, "spin_in_its_sphere_in_HSE06": {"s": 0.013, "p": 0.722}, "isotropic_a_MHz": {"HSE06": -13.0, "DD-PBE0": -12.9, "r²SCAN": -21.1}, "core's_part_of_a_in_HSE06_MHz": 28.7, "axial_b_MHz": {"HSE06": -32.5, "DD-PBE0": -32.5, "r²SCAN": -24.8}, "principal_values_in_HSE06_MHz": [-78.0, 19.6, 19.4], "axis_of_b_in_HSE06": "0.75 -0.66 0.00", "quadrupole_coupling_eQVzz/h_MHz": {"HSE06": -13.5, "DD-PBE0": -13.5, "r²SCAN": -9.16}, "η_in_HSE06": 0.04}, {"nucleus": "¹¹⁹Sn", "count": 2, "place_Å": "0.17 -0.18 3.23", "from_the_nearest_atom_with_the_most_spin_Å": 2.16, "neighbours": "6 O at 2.00 to 2.16 Å", "spin_on_each_atom": {"HSE06": -0.007, "DD-PBE0": -0.006, "r²SCAN": -0.008}, "spin_in_its_sphere_in_HSE06": {"s": -0.004, "p": -0.007, "d": -0.002, "f": 0.001}, "isotropic_a_MHz": {"HSE06": 37.5, "DD-PBE0": 37.5, "r²SCAN": 48.6}, "axial_b_MHz": {"HSE06": 1.56, "DD-PBE0": 1.54, "r²SCAN": 1.54}, "principal_values_in_HSE06_MHz": [40.6, 36.7, 35.1], "axis_of_b_in_HSE06": "-0.58 0.58 0.58"}, {"nucleus": "¹¹⁹Sn", "count": 2, "place_Å": "2.72 -2.71 1.59", "from_the_nearest_atom_with_the_most_spin_Å": 2.16, "neighbours": "6 O at 2.01 to 2.16 Å", "spin_on_each_atom": {"HSE06": -0.006, "DD-PBE0": -0.006, "r²SCAN": -0.008}, "spin_in_its_sphere_in_HSE06": {"s": -0.004, "p": -0.007, "d": -0.002, "f": 0.001}, "isotropic_a_MHz": {"HSE06": 37.3, "DD-PBE0": 37.2, "r²SCAN": 41.4}, "axial_b_MHz": {"HSE06": 1.3, "DD-PBE0": 1.28, "r²SCAN": 1.35}, "principal_values_in_HSE06_MHz": [39.9, 36.4, 35.6], "axis_of_b_in_HSE06": "0.70 -0.70 -0.09"}, {"nucleus": "¹¹⁹Sn", "count": 4, "place_Å": "2.69 2.22 -1.66", "from_the_nearest_atom_with_the_most_spin_Å": 3.72, "neighbours": "6 O at 2.02 to 2.19 Å", "spin_on_each_atom": {"HSE06": -0.007, "DD-PBE0": -0.007, "r²SCAN": -0.007}, "spin_in_its_sphere_in_HSE06": {"s": -0.003, "p": -0.006, "d": -0.003, "f": 0.001}, "isotropic_a_MHz": {"HSE06": 30.1, "DD-PBE0": 30.1, "r²SCAN": 39.1}, "axial_b_MHz": {"HSE06": 1.28, "DD-PBE0": 1.26, "r²SCAN": 1.05}, "principal_values_in_HSE06_MHz": [32.7, 29.6, 28.1], "axis_of_b_in_HSE06": "-0.54 -0.49 0.69"}, {"nucleus": "¹¹⁹Sn", "count": 2, "place_Å": "-2.16 2.14 -1.61", "from_the_nearest_atom_with_the_most_spin_Å": 4.71, "neighbours": "6 O at 2.04 to 2.07 Å", "spin_on_each_atom": {"HSE06": -0.001, "DD-PBE0": -0.001, "r²SCAN": -0.001}, "spin_in_its_sphere_in_HSE06": {"s": -0.001, "p": -0.001}, "isotropic_a_MHz": {"HSE06": 7.04, "DD-PBE0": 7.07, "r²SCAN": 15.1}, "axial_b_MHz": {"HSE06": 0.12, "DD-PBE0": 0.12, "r²SCAN": 0.11}, "principal_values_in_HSE06_MHz": [7.29, 7.01, 6.82], "axis_of_b_in_HSE06": "-0.55 0.55 0.63"}, {"nucleus": "¹¹⁹Sn", "count": 4, "place_Å": "5.00 -0.23 3.20", "from_the_nearest_atom_with_the_most_spin_Å": 4.24, "neighbours": "6 O at 2.06 to 2.10 Å", "spin_on_each_atom": {"HSE06": 0.0, "DD-PBE0": 0.0, "r²SCAN": -0.001}, "spin_in_its_sphere_in_HSE06": {"d": 0.001}, "isotropic_a_MHz": {"HSE06": 5.83, "DD-PBE0": 5.8, "r²SCAN": 10.8}, "axial_b_MHz": {"HSE06": -0.3, "DD-PBE0": -0.31, "r²SCAN": -0.27}, "principal_values_in_HSE06_MHz": [6.15, 6.11, 5.22], "axis_of_b_in_HSE06": "0.73 -0.20 0.66"}], "agreement_between_methods": {"about": "Each is against HSE06. The overlap is 1 − Σ|s − s′|/Σ(|s| + |s′|) over all atoms, and is 1 where their spins are the same. The counts and the mean are over the shells above that have a principal value of 5 MHz or more in HSE06, and the mean is of the changes' sizes, in the principal value whose axis lies nearest to that of HSE06's largest. DD-PBE0 has nearly HSE06's share of exact exchange in this host, so their agreement is little test.", "DD-PBE0": {"overlap_of_the_atoms'_spins": 1.0, "shells_with_the_same_sign_of_a": "8 of 8", "same_strongest_shell": true, "mean_change_in_the_largest_principal_value_percent": 0}, "r²SCAN": {"overlap_of_the_atoms'_spins": 0.87, "shells_with_the_same_sign_of_a": "8 of 8", "same_strongest_shell": true, "mean_change_in_the_largest_principal_value_percent": 41}}, "host_crystal": {"space_group": "P4_2/mnm", "primitive_cell_Å": ["0.0000 0.0000 3.2007", "4.7596 0.0000 0.0000", "0.0000 4.7596 0.0000"], "supercell_matrix": [[-2, 2, -1], [2, -1, -2], [-2, -2, 1]], "nearest_image_Å": 12.4}, "run_times": ["a rough start in PBEsol or PBEsol+U, an HSE06 relaxation, and the couplings in HSE06 and then in the three other methods, in VASP (120 atoms): 11,157 s on 16 vCPUs (AMD EPYC)."]}